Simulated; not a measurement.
{"formula": "C10H9ClN2O4", "space_group": "P2_1", "property": "spin–orbit splittings at the band edges", "method": {"name": "r²SCAN with spin–orbit coupling", "program": "dft", "known_error": "In our tests on 11 semiconductors with no atom heavier than tellurium, r²SCAN's split-off energies were typically 5% under the measured ones (in Carrier and Wei, arXiv:cond-mat/0403409), while its gaps are usually too narrow, and its spin splittings have had only one test against measurement (Sakano et al., arXiv:1205.3005)."}, "notes": ["The bands, and so the gap, were made self-consistent with spin–orbit coupling, with no atom moved.", "Coordinates of k are in the reciprocal axes of the conventional cell.", "The remaining notes are on the crystal's structure and ground state.", "In a crystal of molecules, the gap in r²SCAN+rVV10 was typically 35 to 45% narrower than by G₀W₀ in our tests."], "values": {"r²SCAN_gap_without_the_coupling_eV": 2.16, "r²SCAN_gap_with_the_coupling_eV": 2.16, "valence_top_at": "near k = (0, 0.42, 0)", "conduction_bottom_at": "near k = (0, 0.25, 0)", "valence_spin_splitting_meV": 2, "conduction_spin_splitting_meV": 0}, "structure": {"cell": {"a": 7.077, "b": 6.471, "c": 11.521, "beta": 106}, "sites": [["C", "2a", 0.0419, -0.0015, 0.4252], ["C", "2a", 0.0676, 0.9809, 0.3095], ["C", "2a", 0.1017, 0.5, 0.8015], ["C", "2a", 0.0948, 0.9864, 0.9226], ["C", "2a", 0.1909, 0.7175, 0.8167], ["C", "2a", 0.2017, 0.9934, 0.5265], ["C", "2a", 0.2565, 0.9584, 0.2956], ["C", "2a", 0.3419, 0.7498, 0.9408], ["C", "2a", 0.3882, 0.9707, 0.5101], ["C", "2a", 0.4178, 0.9542, 0.3962], ["H", "2a", 0.0763, 0.402, 0.2467], ["H", "2a", 0.058, 0.4557, 0.8814], ["H", "2a", 0.104, 0.5156, 0.5631], ["H", "2a", 0.1836, 0.0112, 0.6162], ["H", "2a", 0.2579, 0.7453, 0.743], ["H", "2a", 0.2763, 0.9436, 0.2058], ["H", "2a", 0.3465, 0.618, 1.0005], ["H", "2a", 0.4355, 0.435, 0.6133], ["H", "2a", 0.4889, 0.7828, 0.9334], ["O", "2a", 0.0017, 0.126, 0.9507], ["O", "2a", 0.2726, 0.926, 0.9935], ["O", "2a", 0.277, 0.4588, 0.4021], ["O", "2a", 0.4679, 0.4592, 0.2841], ["N", "2a", 0.0467, 0.8719, 0.8207], ["N", "2a", 0.4417, 0.4626, 0.3848], ["Cl", "2a", 0.2975, 0.3236, 0.7949]], "relaxed_in": "r²SCAN+rVV10", "starting_structure": "a measured one from the Crystallography Open Database"}, "ground_state": {"method": "r²SCAN+rVV10", "program": "dft", "energy_above_hull_meV_per_atom": 364, "magnetic_order": "none"}, "notes_on_the_results": {"notes": ["Without the coupling, neither edge is a threefold level that lies clear of the other bands, so no split-off energy is given.", "Spins at the valence edge: the band's two branches lie 2.0 meV apart. The edge lies 0.081 Å⁻¹ from the zone-boundary point k = (0, 0.5, 0), where time reversal makes them meet, and 17 meV higher than the band there. That is more than the splitting, so the edge has been moved by something else, and no linear coefficient describes it.", "Spins at the conduction edge: the band's two branches lie within 1 meV of each other. The edge is a valley away from the k-points at which time reversal makes them meet, so it has no linear coefficient.", "The remaining notes are on the crystal's structure and ground state.", "Its volume ends 6% smaller than in the measured structure from which it began. The calculation leaves out thermal and zero-point expansion."]}, "run_times": {"this_property": ["r²SCAN single point, 2 runs (52 atoms): 9 s (24 k-points) and 21 s (90 k-points) on 16 vCPUs.", "r²SCAN single point with band energies, 2 runs (52 atoms, 24 k-points): 37 s (bands at 63 k-points) and 50 s (bands at 37 k-points) on 16 vCPUs (Intel Xeon).", "r²SCAN+SOC single point with band energies (52 atoms, 24 k-points, with a search for the band edges over many further k-points): 2.0 min on 16 vCPUs (Intel Xeon).", "Together these used 63 vCPU-minutes."]}}